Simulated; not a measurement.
{"material": "amorphous Hf₆₀Zr₂₈Al₁₂ oxide", "nominal_atomic_percent": {"Al": 4.08, "Hf": 20.41, "O": 65.99, "Zr": 9.52}, "how_its_cells_were_made": "The learned potential PET-MAD-S 1.6 cooled 6 melts of about 99 atoms (starting temperature 4000 to 4500 K) at 89 to 300 K/ps, with its pressure corrected to DFT's, to 45% of their starting temperature, and then to 300 K in a few ps. VASP, in r²SCAN+rVV10 without spin, then relaxed each glass's atoms and volume at 0 K. Springs kept the hot anions from pairing. So fast a quench leaves more disorder than a real glass has, and the composition may really crystallise or unmix.", "cell": "Number 2 of 6. One cell's values scatter about the glass's.", "atoms_in_the_cell": {"Al": 4, "Hf": 20, "O": 64, "Zr": 9}, "structure": {"method": "A learned potential's quench, last relaxed in r²SCAN+rVV10 by our DFT code.", "cubic_cell_side_angstrom": 10.604, "positions_angstrom": {"Al": [[6.53, 3.97, 6.02], [3.95, 10.12, 2.08], [9.91, 9.79, 4.27], [1.84, 3.3, 6.38]], "Hf": [[2.74, 4.62, 3.11], [2.01, 8.18, 4.18], [6.57, 6.93, 8.43], [6.65, 4.6, 2.63], [4.16, 4.51, 8.29], [4.14, 9.04, 8.71], [7.3, 10.17, 9.8], [7.93, 1.3, 5.99], [5.68, 9.73, 5.09], [10.0, 10.21, 1.38], [4.74, 1.45, 7.77], [9.62, 1.95, 9.03], [9.58, 6.93, 9.88], [8.84, 8.44, 6.78], [1.45, 4.79, 0.06], [9.41, 5.03, 6.6], [4.52, 6.86, 0.55], [1.64, 6.56, 7.54], [9.89, 2.91, 1.46], [1.94, 1.27, 10.52]], "O": [[9.95, 8.17, 0.79], [3.96, 8.54, 4.9], [0.55, 9.53, 3.0], [5.21, 7.92, 7.24], [3.65, 5.74, 6.79], [9.19, 0.28, 10.18], [5.73, 8.24, 9.92], [1.01, 6.94, 2.75], [9.98, 5.3, 4.74], [8.1, 8.33, 8.88], [6.21, 4.84, 7.57], [7.34, 9.78, 6.34], [0.91, 4.15, 2.24], [6.39, 1.03, 0.43], [8.5, 9.6, 3.18], [5.72, 6.61, 2.08], [5.68, 10.47, 8.55], [10.16, 6.69, 7.81], [0.47, 3.04, 10.26], [3.4, 0.7, 3.2], [0.8, 4.56, 6.9], [7.89, 6.58, 6.8], [9.8, 8.29, 5.11], [8.11, 6.4, 2.65], [0.81, 1.11, 8.81], [0.68, 1.35, 1.48], [8.97, 1.26, 2.18], [5.57, 9.73, 2.8], [3.32, 2.92, 7.34], [8.2, 3.45, 5.79], [3.14, 0.27, 8.6], [1.3, 1.63, 6.34], [8.64, 3.98, 2.62], [6.44, 7.89, 4.57], [7.82, 5.87, 9.71], [7.53, 9.4, 1.01], [3.0, 3.1, 0.17], [1.68, 9.96, 5.3], [2.41, 8.47, 7.8], [6.31, 4.21, 0.66], [6.69, 0.77, 4.46], [8.51, 2.81, 10.55], [2.5, 3.29, 4.69], [1.22, 9.89, 0.29], [10.27, 9.48, 7.69], [2.83, 5.87, 1.15], [4.38, 3.97, 2.38], [5.07, 5.82, 9.56], [1.04, 6.82, 9.88], [3.35, 6.24, 4.01], [5.31, 2.89, 9.24], [8.05, 1.19, 8.04], [9.55, 0.61, 5.22], [6.29, 2.53, 2.56], [4.25, 0.38, 6.05], [10.07, 5.34, 0.56], [3.11, 8.58, 2.24], [8.99, 3.8, 8.25], [5.97, 2.37, 6.49], [3.27, 8.21, 10.33], [5.96, 4.96, 4.67], [3.8, 0.62, 0.69], [1.51, 7.07, 5.69], [2.39, 5.07, 8.92]], "Zr": [[2.72, 1.09, 4.9], [7.14, 8.11, 2.64], [7.24, 3.95, 9.48], [4.92, 2.55, 0.85], [7.08, 0.68, 2.39], [1.36, 10.31, 7.38], [4.78, 6.72, 5.33], [1.54, 8.03, 0.95], [9.98, 5.71, 2.88]]}}, "density": {"method": "The volume that VASP's r²SCAN+rVV10 gave after the learned potential's quench.", "known_error": "It was 4% from the measured density (root mean square) in 45 oxide glasses and dense films.", "g_per_cm3": 7.69}, "thermal_conductivity": {"method": "Calculated by the harmonic theory of Allen and Feldman, in r²SCAN+rVV10 without spin, by our plane-wave PAW DFT code. That relaxed the cell's atoms again at its volume, to 0.003 eV/Å, and found its force constants by perturbation theory, at 500 eV and Γ. They were interpolated to 4×4×4 wavevectors, with the long-ranged forces of the Born charges. A mode's diffusivity sums its couplings to the others by the heat flux, and we gave that sum's delta function a Gaussian's standard deviation of 1.2 meV, which is four spacings of the lower half of the modes. The modes have Bose–Einstein statistics, and the structure is frozen at every temperature. Anharmonicity, the long free paths of sound waves, any electrons' heat and a film's interfaces are left out.", "known_error": "It usually reads low, and it failed its check on films. For about 55 bulk oxide glasses at room temperature, it gave a median 0.8 of the measured value, and 0.65 to 1.1 for eight in ten. About a quarter of those were measured as diffusivities, which we multiplied by our own heat capacities. For 19 oxide and nitride films the median was 0.8 too, but that range was 0.5 to 1.6, and it predicted the changes between one laboratory's films no better than assuming none. In–Zn and In–Ga–Zn oxides read 0.45 to 0.75, and no oxide of Hf or Zr could be checked. Other temperatures are nearly unchecked, and the cold values can be much lower still, as Si₃N₄'s was at 100 K.", "at_300_k_w_per_m_k": 0.893, "along_x_y_and_z_at_300_k_w_per_m_k": [0.938, 0.901, 0.841], "by_temperature_w_per_m_k": {"100 K": 0.425, "150 K": 0.598, "200 K": 0.729, "250 K": 0.824, "300 K": 0.893, "400 K": 0.981, "500 K": 1.03, "600 K": 1.06}}, "dielectric_response": {"method": "Perturbation theory in r²SCAN+rVV10 by our DFT code, on a shifted 2×2×2 mesh, with the ions' part from the harmonic modes at Γ. One soft mode can dominate that part in a cell.", "known_error": "These weren't themselves checked against measurements. In 356 oxide cells both constants were a median 2% above those of a method in VASP, whose static constant erred by about 25% against measured oxides. That one was 1.6 to 1.8 times too high for five of nine films with much La or Zr, and only 0.4 to 0.6 of the four highest measured constants, those of Nb₂O₅, SrTa₂O₆, LaLuO₃ and a bismuth borate.", "electronic_dielectric_constant": 4.31, "static_dielectric_constant": 20.8, "mean_born_charges_e": {"Al": 2.95, "Hf": 5.03, "O": -2.47, "Zr": 5.08}}, "notes_on_the_results": {"remarks": ["1 of the 6 melts showed Bragg peaks at first, and ended amorphous only when cooled again, faster."]}, "run_times": ["r²SCAN+rVV10 relaxation, perturbation theory with a field and Allen–Feldman sums in our DFT code (97 atoms): 631 s on 16 vCPUs (AMD EPYC)."]}